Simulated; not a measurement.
{"formula": "Y8ZnC4", "space_group": "C2/m", "property": "magnetic moments under pressure", "method": {"name": "r²SCAN, from cells of slightly less and more volume with the shape and atoms relaxed, at 0 K", "program": "dft", "known_error": "In our tests of r²SCAN on three strongly magnetic metals, the net moment's fall with pressure was within 12% of the measured one in two of them, but three times too small in YFe₂, and in 29 crystals whose d ln m/d ln V was 1 or more, another meta-GGA found no magnetic order in half, and typically differed by a factor of two in the rest."}, "notes": ["The remaining notes are on the crystal's structure and ground state.", "r²SCAN can give a metal moments that are too large, or that the real one lacks, and can choose the wrong order."], "structure": {"cell": {"a": 17.555, "b": 3.639, "c": 12.172, "beta": 132.79}, "sites": [["Y", "4i", 0.0436, 0, 0.7215], ["Y", "4i", 0.3063, 0, 0.9459], ["Y", "4i", 0.3441, 0, 0.6665], ["Y", "4i", 0.355, 0, 0.3995], ["Zn", "2a", 0, 0, 0], ["C", "4i", 0.15, 0, 0.4674], ["C", "4i", 0.329, 0, 0.1697]], "relaxed_in": "r²SCAN", "starting_structure": "a calculated one from the Alexandria database"}, "values": {"log_moment_slope_with_log_volume": 2.47, "hydrostatic_bulk_modulus_GPa": 66.7}, "ground_state": {"method": "r²SCAN", "program": "dft", "energy_above_hull_meV_per_atom": 103, "magnetic_order": "ferromagnetic"}, "notes_on_the_results": {"notes": ["With 2% less and more volume (steps of 0.02 in ln V), and the shape and atoms relaxed, in the same magnetic order, the pressure changes by +1.38 and −1.29 GPa, which is a bulk modulus of 66.7 GPa. Each 1% of volume changes a by 0.37%, b by 0.22% and c by 0.39%, and the angles too.", "The integral of the spin density's size, which is 0.18 μB per atom, changes by −4.94% when squeezed and by +4.94% when stretched, so d ln m/d ln V is 2.47. The net moment changes by −0.060 and +0.056 μB per formula unit."]}, "run_times": {"this_property": ["r²SCAN relaxation in a fixed cell, 9 runs (13 atoms, 320 k-points, spin-polarised): from 82 s (2 steps) to 3.9 min (5 steps) on 16 vCPUs (Intel Xeon), summing to 23 min."]}}